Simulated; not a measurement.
{"formula": "La7Ru2Sn2", "space_group": "Imm2", "property": "Bader charges", "method": {"name": "r²SCAN, with Bader's analysis of the density", "program": "our DFT code", "known_error": "In our tests on over 100 crystals, our DFT code's and VASP's mean charges of an element differed by 0.01 e in the median, and by about 0.3 e at most, in perchlorates, where our DFT code's match a calculation with all the electrons."}, "notes": ["Sites are numbered by element in the order of the structure's list, and are given only where an element's atoms differ by 0.05 e or more.", "A Bader charge is not an oxidation state: in a salt it's usually smaller, and in an alloy it also counts how the atoms share the space.", "Our own script averages the atoms' charges, and gives any maximum of the density on a bond between two like atoms of a non-metal or metalloid to those atoms.", "Electrons between the atoms, as in an electride, count as an atom's unless the density has a maximum there.", "The values leave out spin–orbit coupling."], "caution": "The crystal's structure or ground state is in some doubt; see the notes after the results.", "values": {"mean_charges_e": {"La": 1.07, "Ru": -1.9, "Sn": -1.83}, "charges_of_unlike_sites_e": {"La1": 1.19, "La2": 1.02, "La3": 0.96, "La4": 1.16}, "mean_basin_volumes_Å3": {"La": 27.0, "Ru": 33.2, "Sn": 42.1}}, "structure": {"cell": {"a": 4.507, "b": 14.951, "c": 10.074}, "sites": [["La", "2a", 0, 0, 0], ["La", "4d", 0, 0.1012, 0.4045], ["La", "4d", 0, 0.3292, 0.6495], ["La", "4d", 0, 0.3796, 0.2144], ["Ru", "2a", 0, 0, 0.6634], ["Ru", "2b", 0, 0.5, 0.6986], ["Sn", "4d", 0, 0.2287, 0.937]], "relaxed_in": "r²SCAN", "starting_structure": "a calculated one from the Alexandria database"}, "ground_state": {"method": "r²SCAN", "program": "our DFT code", "energy_above_hull_meV_per_atom": 105, "magnetic_order": "ferromagnetic", "kind_of_order_is_decided_in_this_method": false}, "notes_on_the_results": {"notes": ["The remaining notes are on the crystal's structure and ground state.", "The magnetic order is undecided, since the lowest states are too close to rank with confidence. DFT often gives a metal weak moments that the real one lacks, so this one's may not be real."]}, "run_times": {"this_property": ["Our DFT code, r²SCAN single point with Bader charges (11 atoms, 288 k-points, spin-polarised): 1.9 min on 16 vCPUs (Intel Xeon)."]}}